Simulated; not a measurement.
{"formula": "La2PtCuAu", "space_group": "P2_1/m", "property": "electric field gradients and quadrupole couplings", "method": {"name": "r²SCAN", "program": "dft", "known_error": "These runs use's own PAW data, which differ from the ground state's."}, "notes": ["The gradients are for atoms at rest. Vzz is the tensor's principal value of largest size. A coupling is the size of eQVzz/h, for the isotope's tabulated quadrupole moment Q (Stone, IAEA, INDC(NDS)-0833, 2021). A site's number counts its element's sites in the structure's order.", "Spin–orbit coupling is left out, which can move the gradients at and beside Pt and Au. In our tests it moved some heavy elements' by next to nothing, and Bi's in Bi₂Se₃ by over half.", "We haven't compared a gradient at Pt with measurement, so the known error doesn't cover it."], "caution": "Some of these results are doubtful; see the notes after them.", "values": {"sites": {"La1": {"Vzz_1e21_V_per_m2": 8.49, "asymmetry": 0.47, "isotope": "139La", "quadrupole_coupling_size_MHz": 42.3, "highest_NQR_line_MHz": 8.85}, "La2": {"Vzz_1e21_V_per_m2": 8.01, "asymmetry": 0.13, "isotope": "139La", "quadrupole_coupling_size_MHz": 39.9, "highest_NQR_line_MHz": 8.53}, "Pt": {"Vzz_1e21_V_per_m2": 30.8, "asymmetry": 0.8}, "Cu": {"Vzz_1e21_V_per_m2": -2.84, "asymmetry": 0.79, "isotope": "63Cu", "quadrupole_coupling_size_MHz": 15.1, "highest_NQR_line_MHz": 8.29}, "Au": {"Vzz_1e21_V_per_m2": -19.6, "asymmetry": 0.95, "Vzz_axis": "at 55° to its shortest bond (to Cu)", "isotope": "197Au", "quadrupole_coupling_size_MHz": 259, "highest_NQR_line_MHz": 148}}}, "structure": {"cell": {"a": 7.515, "b": 4.483, "c": 7.42, "beta": 108.15}, "sites": [["La", "2e", 0.0575, 0.25, 0.2057], ["La", "2e", 0.6398, 0.25, 0.3505], ["Pt", "2e", 0.091, 0.25, 0.6214], ["Cu", "2e", 0.3411, 0.25, 0.952], ["Au", "2e", 0.6576, 0.25, 0.8357]], "relaxed_in": "r²SCAN", "starting_structure": "a calculated one from the Alexandria database"}, "ground_state": {"method": "r²SCAN", "program": "dft", "energy_above_hull_meV_per_atom": 87, "magnetic_order": "none"}, "notes_on_the_results": {"notes": ["By Löwdin's projections in the DFT code, Au's d orbitals hold 9.63 electrons, and dxy + dx²−y² − (dxz + dyz)/2 − dz² is −0.03, with z along the axis of Vzz. These counts move charge from anions to cations, so they compare only between sites with like neighbours, and to about 0.03 electron. A positive imbalance makes Vzz more positive, but uneven p orbitals, which aren't counted, often outweigh it.", "The gradient at Pt is what is left of large parts that cancel.", "The gradient at Au is less sure than the known error says. Those of linear gold(I) were 11 to 38% too small, and those of square-planar gold(III) up to 1.9 mm/s off, most of all where the measured one is near zero.", "At La1, La2, Pt and Cu, a coarser mesh of k-points may change the gradient by up to a quarter, or by 0.04 × 10²¹ V/m² where it is small.", "Where the asymmetry is near 1, Vzz's sign and axis say little."]}, "run_times": {"this_property": ["r²SCAN single point with electric field gradients (10 atoms, 1,584 k-points): 3.1 min on 16 vCPUs (Intel Xeon).", "r²SCAN single point with electric field gradients on a coarser k-mesh as a check (10 atoms, 864 k-points): 2.4 min on 4 vCPUs (Intel Xeon).", "r²SCAN single point (10 atoms, 384 k-points): 17 s on 16 vCPUs (AMD EPYC).", "Together these used 64 vCPU-minutes."]}}